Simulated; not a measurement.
{"material": "amorphous Ta₅₈La₄₂ oxide", "family": "optical oxide films and glasses", "design": {"base": "Ta", "second": "La", "second_percent": 42, "third": null, "third_percent": 0, "fourth": null, "fourth_percent": 0}, "nominal_atomic_percent": {"La": 13.64, "O": 67.53, "Ta": 18.83}, "method": "One cell of this glass, which learned potentials quenched from the melt and DFT then relaxed. One cell's values scatter about the glass's. Springs kept the hot anions from pairing. So fast a quench leaves more disorder than a real glass has, and the composition may really crystallise or unmix. VASP then calculated the cells in r²SCAN+rVV10 at one k-point, without spin. A cell counts as relaxed if no force is over 0.15 eV/Å. A learned potential proposes how the ions follow a strain or a field, and directions in which it slides are pinned. That can leave one cell's modulus a fifth too high. The moduli are Voigt's averages, an upper bound. Neighbours are counted within 1.32 times the cation's usual distance to its three nearest anions, and their means are over the cations. The mean bond length averages each kind of bond's median. The formation energy is from the elements' crystals and molecules, whose runs had their own cutoff and k-meshes, with no correction. The electrons' responses are plain r²SCAN's. The spectrum is of independent electrons on a finer mesh, with the empty bands raised by HSE06's shift. Tauc's line is fitted where α is 30,000 to 200,000 per cm, and no gap is given where it ends well below the cells' lowest transitions. The index is at 633 nm, from ε∞ in a finite field, with that spectrum's dispersion.", "check_against_measurements": {"summary": "Against measurements on dense films and bulk glasses of oxides and oxynitrides, this method's mean error, and its root-mean-square error in a change, were: density 1% low and 5% (45 cases); Young's modulus 18% low and 21% (29 cases); index 1% high and 3% (34 cases); dielectric constant κ 3% low and 37% (76 cases); Tauc gap 13% low and 23% (31 cases, and 1 with no value). Over amorphous materials of all sorts, they were 1% high and 2% for 50 bond lengths, and 1% high and 13% for 53 coordination numbers. No formation energy or thermal conductivity was compared.", "properties": {"density": {"bar": "met", "least_change_taken_as_resolved": "12%"}, "Young's modulus": {"bar": "missed, with an error in a change of 21% (23% among films), against a bar of 11% and 64% for predicting no change", "least_change_taken_as_resolved": "26%"}, "refractive index": {"bar": "missed, with an error in a change of 4.1% among films, against a bar of 3.5% and 19% for predicting no change", "least_change_taken_as_resolved": "7%"}, "dielectric constant κ": {"bar": "missed, with an error in a change of 37% (45% among films), against a bar of 15% and 90% for predicting no change", "least_change_taken_as_resolved": "57%"}, "Tauc gap": {"bar": "missed, with an error in a change of 23%, against a bar of 9% and 39% for predicting no change", "least_change_taken_as_resolved": "26%"}, "mean bond length": {"bar": "missed, with an error in a change of 2.7% among films, against a bar of 2% and 22% for predicting no change", "least_change_taken_as_resolved": "4%"}, "mean coordination number": {"bar": "missed, with an error in a change of 13% (15% among films), against a bar of 10% and 69% for predicting no change", "least_change_taken_as_resolved": "17%"}}}, "known_limit": "In the comparison with measurements, five of nine films with much La or Zr had a calculated κ of 1.6 to 1.8 times the measured one, though two of LaLuO₃ had a third too little. So a rise in κ that comes from adding either may not be real.", "atoms_in_the_cell": {"La": 13, "O": 67, "Ta": 19}, "density_g_per_cm3": 7.42, "youngs_modulus_gpa": 99.257, "mean_coordination": 6.594, "mean_bond_length_angstrom": 2.221, "formation_energy_ev_per_atom": -3.397, "static_dielectric_constant": 21.333, "refractive_index": 2.089, "tauc_gap_ev": 4.896, "bulk_modulus_gpa": 77.379, "shear_modulus_gpa": 38.585, "electronic_dielectric_constant": 4.212, "hse06_gap_between_levels_at_gamma_ev": 4.871, "failures": [], "structure_from_the_learned_potential": {"cubic_cell_side_angstrom": 11.298, "positions_angstrom": {"La": [[8.099, 7.779, 8.112], [4.037, 8.253, 7.566], [11.23, 6.725, 2.271], [7.526, 6.472, 0.649], [6.188, 5.424, 5.585], [0.406, 2.102, 4.676], [3.654, 0.51, 5.718], [3.271, 0.449, 9.987], [8.603, 0.051, 2.048], [9.941, 0.608, 9.859], [6.588, 2.314, 11.145], [8.256, 11.101, 6.371], [3.972, 5.755, 2.333]], "O": [[10.615, 10.708, 5.961], [9.5, 1.509, 7.574], [7.399, 3.388, 4.819], [1.303, 4.81, 11.011], [8.246, 4.854, 6.94], [1.744, 8.018, 8.694], [4.527, 9.522, 5.435], [1.677, 2.073, 10.408], [4.843, 3.087, 9.673], [3.899, 8.552, 2.552], [7.9, 3.985, 1.672], [3.786, 1.514, 7.834], [6.178, 7.679, 4.121], [8.672, 7.689, 2.29], [3.713, 8.015, 9.994], [2.041, 0.993, 1.487], [10.876, 8.892, 7.831], [5.166, 9.955, 11.126], [1.782, 5.718, 3.324], [0.371, 11.217, 3.437], [3.399, 5.543, 9.409], [1.985, 3.679, 5.58], [6.33, 5.032, 10.458], [10.23, 3.624, 6.159], [2.578, 1.594, 3.891], [0.662, 11.174, 9.019], [0.399, 3.181, 1.928], [2.602, 7.034, 0.675], [5.814, 0.676, 9.4], [0.322, 6.025, 5.566], [7.49, 8.506, 10.477], [5.792, 6.422, 7.92], [8.974, 6.309, 9.851], [0.752, 8.953, 2.683], [4.528, 1.288, 0.641], [8.373, 10.419, 8.652], [10.062, 5.1, 0.76], [9.527, 2.051, 3.249], [0.194, 7.096, 10.971], [2.382, 6.642, 6.698], [10.112, 4.812, 3.616], [10.83, 10.838, 0.681], [2.806, 10.265, 7.576], [9.484, 2.149, 0.496], [0.559, 5.908, 8.76], [6.072, 5.056, 2.975], [1.069, 8.854, 5.813], [9.246, 10.037, 3.955], [5.36, 3.895, 7.337], [7.951, 8.847, 5.963], [4.91, 2.698, 3.475], [1.385, 0.687, 6.283], [7.446, 2.754, 8.694], [10.243, 7.843, 4.337], [5.342, 7.243, 0.899], [6.929, 1.608, 2.149], [6.948, 9.848, 3.241], [9.941, 6.659, 7.054], [3.305, 3.479, 1.473], [10.099, 3.777, 9.296], [4.508, 11.164, 3.229], [8.222, 6.376, 4.827], [6.126, 1.058, 6.468], [5.991, 9.36, 8.342], [7.826, 0.099, 11.079], [4.018, 5.722, 4.743], [2.436, 9.852, 0.523]], "Ta": [[3.842, 1.479, 2.434], [1.708, 3.193, 0.56], [2.037, 6.767, 10.127], [4.047, 8.57, 0.477], [9.758, 5.369, 5.461], [9.056, 3.334, 7.809], [0.481, 7.304, 7.251], [9.729, 3.341, 1.912], [5.171, 9.291, 3.714], [6.714, 3.269, 3.154], [5.569, 2.024, 7.977], [5.137, 4.922, 9.045], [8.156, 8.258, 4.062], [1.063, 10.629, 1.647], [11.106, 9.568, 4.449], [0.911, 10.454, 7.336], [2.2, 5.424, 5.181], [10.568, 5.524, 10.24], [6.791, 10.139, 9.891]]}}, "structure_relaxed_by_dft": {"cubic_cell_side_angstrom": 11.223, "positions_angstrom": {"La": [[7.956, 7.654, 8.028], [4.017, 8.21, 7.536], [0.085, 6.667, 2.137], [7.567, 6.495, 0.537], [6.161, 5.312, 5.585], [0.384, 2.141, 4.643], [3.671, 0.554, 5.623], [3.213, 0.517, 9.909], [8.589, 0.04, 1.999], [9.854, 0.796, 9.747], [6.559, 2.356, 11.129], [8.18, 10.995, 6.248], [4.095, 5.78, 2.423]], "O": [[10.561, 10.659, 5.876], [9.475, 1.539, 7.311], [7.383, 3.172, 5.14], [1.21, 4.769, 11.094], [8.25, 5.01, 6.91], [1.749, 7.943, 8.722], [4.506, 9.432, 5.414], [1.694, 2.196, 10.354], [4.817, 3.015, 9.625], [3.803, 8.39, 2.542], [7.713, 3.957, 1.761], [3.752, 1.523, 7.74], [6.117, 7.535, 3.883], [8.634, 7.773, 2.167], [3.735, 7.847, 9.973], [2.027, 1.029, 1.407], [10.914, 8.952, 7.815], [5.18, 9.865, 11.061], [1.849, 5.653, 3.299], [0.261, 11.194, 3.334], [3.292, 5.374, 9.398], [2.026, 3.651, 5.546], [6.267, 4.966, 10.443], [10.193, 3.741, 6.033], [2.532, 1.604, 3.785], [0.665, 0.091, 8.919], [0.321, 3.062, 1.993], [2.561, 6.958, 0.735], [5.759, 0.648, 9.35], [0.386, 6.063, 5.516], [7.517, 8.453, 10.349], [5.718, 6.375, 7.912], [8.925, 6.178, 9.69], [0.745, 8.917, 2.637], [4.478, 1.33, 0.618], [8.325, 10.464, 8.557], [9.883, 5.08, 0.734], [9.081, 2.174, 3.286], [0.148, 7.019, 10.866], [2.39, 6.625, 6.712], [10.093, 4.835, 3.509], [10.76, 10.812, 0.576], [2.759, 10.206, 7.551], [9.367, 2.211, 0.512], [0.536, 5.823, 8.658], [5.935, 4.629, 3.29], [1.078, 8.802, 5.724], [9.168, 9.958, 3.925], [5.312, 3.858, 7.32], [7.849, 8.707, 5.873], [5.039, 2.273, 3.785], [1.409, 0.753, 6.163], [7.429, 2.705, 8.582], [10.149, 7.741, 4.289], [5.372, 7.199, 0.924], [6.788, 1.462, 2.127], [6.861, 9.838, 3.301], [9.905, 6.792, 6.93], [3.336, 3.477, 1.629], [10.037, 3.653, 9.15], [4.329, 10.942, 3.088], [8.132, 6.285, 4.635], [6.055, 0.959, 6.427], [5.986, 9.293, 8.256], [7.797, 0.131, 10.996], [4.029, 5.84, 4.805], [2.428, 9.783, 0.493]], "Ta": [[3.895, 1.472, 2.446], [1.723, 3.132, 0.702], [2.023, 6.665, 10.118], [4.033, 8.511, 0.496], [9.727, 5.508, 5.375], [8.984, 3.337, 7.607], [0.535, 7.329, 7.223], [9.582, 3.451, 1.934], [5.089, 9.187, 3.679], [6.842, 2.971, 3.386], [5.555, 1.978, 7.924], [5.061, 4.862, 9.027], [8.061, 8.191, 3.953], [1.043, 10.603, 1.585], [11.033, 9.483, 4.377], [0.893, 10.494, 7.276], [2.219, 5.409, 5.172], [10.515, 5.387, 10.106], [6.783, 10.111, 9.796]]}}, "run_times": ["melt and quench on the learned potential PET-MAD-S 1.6, 4 runs (98 to 99 atoms): 5,166 to 6,455 s each on 4 vCPUs (Intel Xeon).", "r²SCAN+rVV10 relaxation in VASP, 6 runs (98 to 99 atoms): 537 to 20,572 s each on 16 vCPUs (AMD EPYC, Intel Xeon).", "r²SCAN response to a field in VASP, 4 runs (98 to 99 atoms): 1,926 to 3,980 s each on 16 vCPUs (AMD EPYC).", "r²SCAN+rVV10 force constants in VASP, 4 runs (98 to 99 atoms): 919 to 1,114 s each on 16 vCPUs (AMD EPYC, Intel Xeon).", "r²SCAN+rVV10 elastic constants in VASP, 6 runs (98 to 99 atoms): 1,177 to 3,956 s each on 16 vCPUs (AMD EPYC, Intel Xeon).", "HSE06 levels in VASP, 4 runs (98 to 99 atoms): 301 to 461 s each on 16 vCPUs (AMD EPYC).", "r²SCAN optical spectrum in VASP, 4 runs (98 to 99 atoms): 917 to 1,857 s each on 16 vCPUs (AMD EPYC, Intel Xeon).", "melt and quench on the learned potential PET-MAD-S 1.6 (with VASP's single points, to correct its pressure), 2 runs (98 atoms): 5,837 to 5,846 s each on 4 vCPUs (AMD EPYC)."]}